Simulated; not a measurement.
{"material": "TaNi₂ on InAs(001)", "family": "metallic compounds on III–V and II–VI semiconductors", "design": {"semiconductor": "InAs", "face": "(001)", "contact": "TaNi2"}, "name": "TaNi₂ on InAs(001)", "semiconductor": "InAs", "semiconductor_face": "(001)", "contact": "TaNi2", "contact_structure": "relaxed from COD 1522278", "contact_space_group": "I4/mmm", "spin": "none, so any magnetic order is left out", "terminating_element": null, "segregated_element": null, "method": "Periodic cells of alternating semiconductor and contact, each with two interfaces and its own orientation of the contact, which takes the strain. The learned potential PET-MAD chose each cell's endings and arrangement. Our DFT code then relaxed all but the semiconductor's middle in r²SCAN (PAW, 480 eV). A barrier joins r²SCAN's Fermi level to the bulk's HSE06 band edges through the electrostatic potential in that middle, with spin–orbit coupling in the valence edge. It and the interface energy are means of the cell's two interfaces. The interface energy is against the bulk semiconductor and the strained contact, whose strain energy is the learned potential's, at the chemical potentials given, which are in the middle of any range that is left free, and against the pure element for any added atoms. That with no reservoir has each cell at the potentials that favour it least, of those that the two crystals allow. A relaxation has settled once its forces are under 0.12 eV/Å and the next step promises under 0.03 eV, or once they are under 0.35 eV/Å and two steps have gained under 0.03 eV.", "check_against_measurements": {"summary": "This method failed its comparison with measurements on such contacts. Against 47 published barriers of cleanly laid contacts on III–V crystals, nearly all pure metals and two on an antimony-covered face, it was 0.30 eV off (root mean square), and 0.19 eV too low on average. The difference between two contacts on one crystal was 0.22 eV off, which is worse than the 0.17 eV of predicting none, though the difference between two semiconductors under one metal did beat that. These compounds, the ordered alloys and interface energies are unchecked. So these values are this method's, and aren't known to be a real contact's.", "properties": {}}, "notes": ["arsenic's chemical potential is against its layers as r²SCAN relaxed them, which lie much further apart than in grey arsenic", "every interface is clean and at 0 K; the search lets the outer 3 to 4 Å of each crystal mix, which for a reactive metal can take up most or all of the contact, as that may be only 11 Å thick", "the search is short and can miss the lowest arrangement, and the barriers have no image lowering or band bending", "the k-mesh is shifted to leave out the zone's centre, so states at a band's very edge aren't sampled; a negative barrier means that the Fermi level lies in the band, and its size is rough", "VASP supplied the band edges' small steps from the k-mesh to the true extrema, and the spin–orbit shift"], "caution": "Some of these results are doubtful; see the notes after them.", "electron_barrier_eV": -0.28, "hole_barrier_eV": 0.53, "hse06_band_gap_eV": 0.25, "interface_energy_J_per_m2": 0.98, "interface_energy_with_no_reservoir_J_per_m2": 1.52, "values_are": "means over the cells", "cells_without_a_result": 0, "barrier_standard_error_eV": 0.07, "barrier_standard_error_is": "from the 0.14 eV by which such a contact's cells usually scatter", "chemical_potentials_against_the_elements_eV": {"In": -0.39, "As": -0.39, "Ta": -0.48, "Ni": -0.24}, "cells": [{"contact_face": "(112)", "contact_strains_percent": [-2.9, -4.0], "area_angstrom2": 37.3, "formula": "As16In14Ni28Ta12", "electron_barrier_eV": -0.29, "hole_barrier_eV": 0.54, "interface_energy_J_per_m2": 0.45, "k_mesh": [4, 4, 1], "largest_force_eV_per_angstrom": 0.044, "relaxation_settled": true, "thickest_mixed_layer_angstrom": 0.0, "contact_atoms": 40, "contact_atoms_over_3.6_angstrom_from_the_semiconductors": 24, "structure_from_the_learned_potential": {"lattice_angstrom": [[4.319, 4.319, 0.0], [-4.319, 4.319, 0.0], [2.149, -0.046, 35.175]], "species": ["Ni", "Ni", "Ni", "Ni", "Ta", "Ta", "Ni", "Ni", "Ni", "Ni", "As", "As", "In", "In", "As", "As", "In", "In", "As", "As", "In", "In", "As", "As", "In", "In", "As", "As", "In", "In", "As", "As", "In", "In", "As", "As", "In", "In", "As", "As", "Ni", "Ni", "Ni", "Ni", "Ta", "Ta", "Ni", "Ni", "Ni", "Ni", "Ta", "Ta", "Ni", "Ni", "Ni", "Ni", "Ta", "Ta", "Ni", "Ni", "Ni", "Ni", "Ta", "Ta", "Ni", "Ni", "Ni", "Ni", "Ta", "Ta"], "cartesian_positions_angstrom": [[0.011, 1.371, -13.024], [0.012, 5.69, -13.024], [-2.147, 2.647, -12.749], [2.172, 2.647, -12.749], [0.012, 3.605, -11.736], [0.012, 7.924, -11.736], [-2.147, 4.814, -11.346], [2.172, 4.814, -11.346], [0.011, 5.811, -10.425], [0.011, 1.492, -10.425], [2.17, 2.554, -10.242], [-2.149, 2.554, -10.242], [0.007, 4.118, -8.522], [0.007, 8.437, -8.523], [0.001, 2.042, -6.895], [0.001, 6.361, -6.895], [-2.16, 2.16, -5.344], [2.16, 2.16, -5.344], [-2.16, 4.319, -3.818], [2.16, 4.319, -3.818], [4.319, 4.319, -2.29], [0.0, 4.319, -2.29], [0.0, 2.16, -0.764], [0.0, 6.478, -0.764], [-2.16, 2.16, 0.764], [2.16, 2.16, 0.764], [-2.16, 4.319, 2.29], [2.16, 4.319, 2.29], [4.319, 4.319, 3.818], [0.0, 4.319, 3.818], [0.0, 2.16, 5.344], [0.0, 6.478, 5.344], [2.159, 6.496, 6.865], [-2.16, 6.499, 6.865], [-2.162, 4.338, 8.401], [2.157, 4.338, 8.404], [-0.003, 8.395, 9.963], [-0.003, 4.076, 9.963], [-2.166, 5.693, 11.73], [2.153, 5.693, 11.73], [-0.006, 6.666, 11.851], [-0.006, 2.347, 11.851], [-2.166, 3.395, 12.838], [2.153, 3.395, 12.838], [-0.005, 0.265, 13.188], [-0.005, 4.584, 13.188], [-2.164, 5.546, 14.229], [2.155, 5.546, 14.229], [-0.003, 2.5, 14.461], [-0.003, 6.819, 14.461], [-2.162, 3.419, 15.418], [2.157, 3.419, 15.418], [-0.003, 0.389, 15.77], [-0.003, 4.708, 15.77], [-2.163, 5.534, 16.84], [2.156, 5.534, 16.84], [-0.002, 6.826, 17.24], [-0.002, 2.507, 17.24], [2.157, 3.423, 18.197], [-2.162, 3.423, 18.197], [-0.0, 0.399, 18.444], [-0.0, 4.718, 18.444], [-2.159, 5.635, 19.399], [2.16, 5.635, 19.399], [0.0, 2.606, 19.802], [0.0, 6.925, 19.802], [2.16, 3.438, 20.863], [-2.159, 3.438, 20.863], [0.001, 0.406, 21.226], [0.001, 4.725, 21.227]]}, "structure_relaxed_in_r2scan": {"lattice_angstrom": [[4.319, 4.319, 0.0], [-4.319, 4.319, 0.0], [2.151, 0.064, 35.139]], "species": ["Ni", "Ni", "Ni", "Ni", "Ta", "Ta", "Ni", "Ni", "Ni", "Ni", "As", "As", "In", "In", "As", "As", "In", "In", "As", "As", "In", "In", "As", "As", "In", "In", "As", "As", "In", "In", "As", "As", "In", "In", "As", "As", "In", "In", "As", "As", "Ni", "Ni", "Ni", "Ni", "Ta", "Ta", "Ni", "Ni", "Ni", "Ni", "Ta", "Ta", "Ni", "Ni", "Ni", "Ni", "Ta", "Ta", "Ni", "Ni", "Ni", "Ni", "Ta", "Ta", "Ni", "Ni", "Ni", "Ni", "Ta", "Ta"], "cartesian_positions_angstrom": [[0.008, 1.356, -13.06], [0.008, 5.675, -13.06], [-2.152, 2.569, -12.628], [2.168, 2.569, -12.628], [0.008, 3.592, -11.714], [0.008, 7.911, -11.714], [-2.152, 4.747, -11.244], [2.167, 4.747, -11.244], [0.008, 5.762, -10.472], [0.008, 1.443, -10.472], [2.166, 2.524, -10.156], [-2.152, 2.524, -10.156], [0.004, 4.149, -8.527], [0.003, 8.468, -8.527], [0.0, 2.071, -6.891], [0.0, 6.39, -6.891], [-2.16, 2.16, -5.344], [2.16, 2.16, -5.344], [-2.16, 4.319, -3.818], [2.16, 4.319, -3.818], [4.319, 4.319, -2.29], [0.0, 4.319, -2.29], [0.0, 2.16, -0.764], [0.0, 6.478, -0.764], [-2.16, 2.16, 0.764], [2.16, 2.16, 0.764], [-2.16, 4.319, 2.29], [2.16, 4.319, 2.29], [4.319, 4.319, 3.818], [0.0, 4.319, 3.818], [0.0, 2.16, 5.344], [0.0, 6.478, 5.344], [2.16, 6.468, 6.865], [-2.159, 6.467, 6.865], [-2.159, 4.304, 8.395], [2.16, 4.304, 8.393], [0.0, 8.326, 9.963], [0.0, 4.006, 9.963], [-2.16, 5.655, 11.716], [2.158, 5.655, 11.716], [-0.001, 6.712, 11.92], [-0.001, 2.394, 11.92], [-2.16, 3.386, 12.828], [2.158, 3.386, 12.828], [-0.001, 0.262, 13.192], [-0.001, 4.581, 13.192], [-2.16, 5.567, 14.184], [2.159, 5.567, 14.184], [-0.001, 2.496, 14.508], [-0.001, 6.815, 14.508], [-2.16, 3.447, 15.404], [2.158, 3.447, 15.404], [-0.001, 0.384, 15.803], [-0.001, 4.703, 15.803], [-2.161, 5.59, 16.795], [2.158, 5.59, 16.795], [-0.001, 6.833, 17.267], [-0.001, 2.514, 17.267], [2.158, 3.484, 18.14], [-2.161, 3.484, 18.14], [-0.001, 0.396, 18.509], [-0.001, 4.715, 18.509], [-2.16, 5.689, 19.38], [2.159, 5.689, 19.38], [-0.001, 2.602, 19.88], [-0.001, 6.921, 19.88], [2.158, 3.521, 20.832], [-2.16, 3.521, 20.832], [-0.001, 0.431, 21.264], [-0.001, 4.75, 21.264]]}}, {"contact_face": "(001)", "contact_strains_percent": [-2.9, -2.9], "area_angstrom2": 37.3, "formula": "As18In14Ni32Ta12", "electron_barrier_eV": -0.33, "hole_barrier_eV": 0.58, "interface_energy_J_per_m2": 1.2, "rough_electron_barriers_at_the_semiconductors_upper_and_lower_faces_from_the_field_in_its_middle_eV": [-0.25, -0.42], "k_mesh": [4, 4, 1], "largest_force_eV_per_angstrom": 0.04, "relaxation_settled": true, "thickest_mixed_layer_angstrom": 0.0, "contact_atoms": 44, "contact_atoms_over_3.6_angstrom_from_the_semiconductors": 28, "structure_from_the_learned_potential": {"lattice_angstrom": [[4.319, 4.319, 0.0], [-4.319, 4.319, 0.0], [1.807, 2.171, 37.339]], "species": ["Ta", "Ta", "Ta", "Ta", "Ni", "Ni", "Ni", "Ni", "Ni", "Ni", "Ni", "Ni", "As", "As", "As", "As", "In", "In", "As", "As", "In", "In", "As", "As", "In", "In", "As", "As", "In", "In", "As", "As", "In", "In", "As", "As", "In", "In", "As", "As", "In", "In", "As", "As", "Ni", "Ni", "Ni", "Ni", "Ni", "Ni", "Ni", "Ni", "Ta", "Ta", "Ta", "Ta", "Ni", "Ni", "Ni", "Ni", "Ni", "Ni", "Ni", "Ni", "Ta", "Ta", "Ta", "Ta", "Ni", "Ni", "Ni", "Ni", "Ni", "Ni", "Ni", "Ni"], "cartesian_positions_angstrom": [[2.088, 4.304, -14.633], [-0.191, 6.464, -14.629], [-0.191, 2.145, -14.628], [-2.232, 4.304, -14.626], [1.894, 6.456, -13.287], [1.894, 2.152, -13.288], [0.01, 4.307, -13.288], [4.32, 4.307, -13.288], [-2.139, 4.305, -11.962], [-0.287, 6.468, -11.932], [-0.287, 2.146, -11.933], [2.182, 4.306, -11.928], [-0.005, 4.307, -10.89], [4.293, 4.307, -10.886], [1.908, 6.465, -10.882], [1.908, 2.146, -10.885], [-0.706, 4.315, -8.217], [-3.582, 4.315, -8.222], [0.002, 2.151, -6.893], [0.001, 6.478, -6.894], [-2.16, 2.16, -5.344], [2.16, 2.16, -5.344], [-2.16, 4.319, -3.818], [2.16, 4.319, -3.818], [4.319, 4.319, -2.29], [0.0, 4.319, -2.29], [0.0, 2.16, -0.764], [0.0, 6.478, -0.764], [-2.16, 2.16, 0.764], [2.16, 2.16, 0.764], [-2.16, 4.319, 2.29], [2.16, 4.319, 2.29], [4.319, 4.319, 3.818], [0.0, 4.319, 3.818], [0.0, 2.16, 5.344], [0.0, 6.478, 5.344], [2.165, 6.481, 6.863], [-2.154, 6.48, 6.863], [-2.305, 4.322, 8.384], [2.014, 4.322, 8.383], [-0.231, 4.32, 10.066], [4.088, 4.315, 10.066], [1.886, 6.474, 11.127], [1.883, 2.155, 11.127], [-0.282, 2.162, 11.97], [-0.282, 6.481, 11.963], [1.429, 4.315, 12.11], [-2.891, 4.316, 12.11], [3.64, 4.317, 13.348], [-0.68, 4.32, 13.348], [1.826, 6.476, 13.423], [1.828, 2.157, 13.422], [-0.42, 6.475, 14.703], [-0.421, 2.156, 14.701], [-2.713, 4.316, 14.727], [1.606, 4.316, 14.726], [1.818, 6.478, 16.061], [3.692, 4.315, 16.074], [-0.627, 4.314, 16.073], [1.817, 2.159, 16.061], [-0.345, 6.476, 17.363], [1.539, 4.319, 17.374], [-2.78, 4.319, 17.374], [-0.345, 2.157, 17.364], [1.732, 2.157, 18.716], [-0.54, 4.316, 18.719], [3.779, 4.316, 18.719], [1.732, 6.476, 18.716], [-0.354, 6.478, 20.066], [1.547, 4.315, 20.069], [-2.772, 4.316, 20.069], [-0.354, 2.159, 20.067], [1.809, 2.158, 21.378], [-0.614, 4.32, 21.383], [3.705, 4.317, 21.383], [1.807, 6.476, 21.378]]}, "structure_relaxed_in_r2scan": {"lattice_angstrom": [[4.319, 4.319, 0.0], [-4.319, 4.319, 0.0], [1.821, 2.17, 37.352]], "species": ["Ta", "Ta", "Ta", "Ta", "Ni", "Ni", "Ni", "Ni", "Ni", "Ni", "Ni", "Ni", "As", "As", "As", "As", "In", "In", "As", "As", "In", "In", "As", "As", "In", "In", "As", "As", "In", "In", "As", "As", "In", "In", "As", "As", "In", "In", "As", "As", "In", "In", "As", "As", "Ni", "Ni", "Ni", "Ni", "Ni", "Ni", "Ni", "Ni", "Ta", "Ta", "Ta", "Ta", "Ni", "Ni", "Ni", "Ni", "Ni", "Ni", "Ni", "Ni", "Ta", "Ta", "Ta", "Ta", "Ni", "Ni", "Ni", "Ni", "Ni", "Ni", "Ni", "Ni"], "cartesian_positions_angstrom": [[2.066, 4.306, -14.686], [-0.212, 6.463, -14.682], [-0.212, 2.15, -14.682], [-2.257, 4.306, -14.687], [1.834, 6.459, -13.305], [1.834, 2.153, -13.306], [0.011, 4.307, -13.318], [4.321, 4.307, -13.324], [-2.089, 4.305, -11.978], [-0.398, 6.462, -11.941], [-0.398, 2.153, -11.941], [2.227, 4.306, -11.935], [0.068, 4.308, -10.874], [4.379, 4.308, -10.902], [1.767, 6.474, -10.928], [1.767, 2.137, -10.929], [-0.67, 4.316, -8.191], [-3.526, 4.316, -8.208], [0.005, 2.141, -6.884], [0.005, 6.492, -6.884], [-2.16, 2.16, -5.344], [2.16, 2.16, -5.344], [-2.16, 4.319, -3.818], [2.16, 4.319, -3.818], [4.319, 4.319, -2.29], [0.0, 4.319, -2.29], [0.0, 2.16, -0.764], [0.0, 6.478, -0.764], [-2.16, 2.16, 0.764], [2.16, 2.16, 0.764], [-2.16, 4.319, 2.29], [2.16, 4.319, 2.29], [4.319, 4.319, 3.818], [0.0, 4.319, 3.818], [0.0, 2.16, 5.344], [0.0, 6.478, 5.344], [2.169, 6.476, 6.872], [-2.15, 6.477, 6.872], [-2.3, 4.316, 8.402], [2.019, 4.317, 8.403], [-0.244, 4.317, 10.094], [4.076, 4.317, 10.093], [1.858, 6.476, 11.117], [1.858, 2.157, 11.116], [-0.296, 2.158, 11.971], [-0.296, 6.478, 11.97], [1.411, 4.316, 12.087], [-2.908, 4.317, 12.086], [3.601, 4.317, 13.305], [-0.718, 4.318, 13.304], [1.806, 6.476, 13.392], [1.806, 2.157, 13.392], [-0.446, 6.477, 14.7], [-0.446, 2.158, 14.7], [-2.724, 4.317, 14.724], [1.595, 4.317, 14.724], [1.766, 6.476, 16.047], [3.696, 4.317, 16.053], [-0.623, 4.317, 16.053], [1.767, 2.157, 16.048], [-0.386, 6.477, 17.334], [1.543, 4.317, 17.346], [-2.776, 4.317, 17.346], [-0.386, 2.158, 17.334], [1.707, 2.158, 18.701], [-0.546, 4.317, 18.701], [3.773, 4.317, 18.701], [1.707, 6.476, 18.701], [-0.393, 6.476, 20.062], [1.557, 4.317, 20.067], [-2.762, 4.317, 20.067], [-0.394, 2.158, 20.064], [1.77, 2.158, 21.36], [-0.605, 4.318, 21.354], [3.714, 4.316, 21.354], [1.771, 6.477, 21.361]]}}, {"contact_face": "(103)", "contact_strains_percent": [-0.4, -2.9], "area_angstrom2": 74.6, "formula": "As37In32Ni54Ta24", "electron_barrier_eV": -0.17, "hole_barrier_eV": 0.42, "interface_energy_J_per_m2": 1.15, "rough_electron_barriers_at_the_semiconductors_upper_and_lower_faces_from_the_field_in_its_middle_eV": [-0.08, -0.25], "k_mesh": [4, 2, 1], "largest_force_eV_per_angstrom": 0.028, "relaxation_settled": true, "thickest_mixed_layer_angstrom": 0.6, "contact_atoms": 78, "contact_atoms_over_3.6_angstrom_from_the_semiconductors": 38, "structure_from_the_learned_potential": {"lattice_angstrom": [[4.319, 4.319, 0.0], [-8.638, 8.638, 0.0], [-0.087, -3.561, 38.69]], "species": ["Ni", "Ni", "Ni", "Ta", "Ni", "Ni", "Ta", "Ta", "Ni", "Ni", "Ni", "Ta", "As", "Ni", "Ta", "Ni", "Ta", "As", "Ni", "Ni", "Ni", "Ni", "As", "Ni", "As", "In", "In", "In", "In", "As", "As", "As", "As", "In", "In", "In", "In", "As", "As", "As", "As", "In", "In", "In", "In", "As", "As", "As", "As", "In", "In", "In", "In", "As", "As", "As", "As", "In", "In", "In", "In", "As", "As", "As", "As", "In", "In", "In", "In", "As", "As", "As", "As", "In", "In", "In", "In", "As", "As", "As", "As", "In", "In", "In", "In", "As", "As", "As", "As", "Ni", "Ni", "Ta", "Ni", "Ni", "Ta", "Ni", "Ni", "As", "Ni", "Ta", "Ta", "Ni", "Ni", "Ni", "Ni", "Ta", "Ni", "Ni", "Ta", "Ni", "Ni", "Ta", "Ta", "Ta", "Ta", "Ni", "Ni", "Ni", "Ni", "Ni", "Ni", "Ni", "Ni", "Ta", "Ta", "Ta", "Ta", "Ni", "Ni", "Ni", "Ni", "Ni", "Ni", "Ni", "Ni", "Ta", "Ta", "Ta", "Ta", "Ni", "Ni", "Ni", "Ni", "Ni", "Ni", "Ni", "Ni"], "cartesian_positions_angstrom": [[-3.562, 4.763, -16.11], [-1.716, 9.563, -16.055], [-6.856, 10.138, -16.017], [-1.104, 4.52, -16.012], [1.303, 3.996, -16.008], [-4.831, 12.362, -15.91], [-4.336, 9.817, -15.978], [1.031, 6.586, -15.974], [-1.51, 7.058, -15.866], [-0.708, 1.988, -15.922], [-4.069, 7.251, -15.919], [-6.587, 7.669, -15.882], [-0.54, 8.506, -14.144], [2.18, 5.332, -14.073], [2.333, 2.796, -14.035], [-2.993, 8.803, -14.101], [-2.817, 6.116, -14.002], [0.247, 0.627, -13.989], [-2.366, 3.553, -14.009], [-5.529, 8.981, -13.956], [-5.525, 6.408, -13.882], [-3.774, 11.199, -13.867], [0.005, 3.965, -13.603], [-0.239, 6.274, -13.607], [-4.19, 7.65, -12.432], [1.768, 6.442, -11.689], [-2.47, 10.752, -11.581], [-6.187, 10.575, -11.36], [-1.662, 6.486, -11.306], [2.142, 4.312, -10.035], [-2.161, 4.226, -9.989], [-2.072, 8.69, -9.889], [-6.545, 8.505, -9.832], [0.013, 4.274, -8.442], [-4.29, 8.604, -8.403], [4.224, 4.361, -8.372], [-4.245, 4.346, -8.353], [-0.003, 2.174, -6.852], [-0.001, 6.451, -6.904], [-4.302, 6.485, -6.844], [-4.331, 10.793, -6.898], [-6.478, 6.478, -5.344], [2.16, 2.16, -5.344], [-2.16, 2.16, -5.344], [-2.16, 6.478, -5.344], [-6.478, 8.638, -3.818], [2.16, 4.319, -3.818], [-2.16, 4.319, -3.818], [-2.16, 8.638, -3.818], [-4.319, 4.319, -2.29], [-4.319, 8.638, -2.29], [4.319, 4.319, -2.29], [0.0, 4.319, -2.29], [-4.319, 6.478, -0.764], [-4.319, 10.797, -0.764], [0.0, 2.16, -0.764], [0.0, 6.478, -0.764], [-2.16, 2.16, 0.764], [-2.16, 6.478, 0.764], [-6.478, 6.478, 0.764], [2.16, 2.16, 0.764], [-2.16, 4.319, 2.29], [-2.16, 8.638, 2.29], [-6.478, 8.638, 2.29], [2.16, 4.319, 2.29], [4.319, 4.319, 3.818], [0.0, 4.319, 3.818], [0.0, 8.638, 3.818], [-4.319, 8.638, 3.818], [0.0, 2.16, 5.344], [0.0, 6.478, 5.344], [-4.319, 6.478, 5.344], [-4.319, 10.797, 5.344], [-6.531, 6.446, 6.896], [2.207, 2.154, 6.879], [2.137, 6.498, 6.863], [-2.135, 6.468, 6.829], [-2.191, 4.353, 8.394], [2.187, 4.354, 8.419], [-2.241, 8.554, 8.411], [-6.535, 8.633, 8.441], [-0.027, 0.966, 9.805], [-4.434, 7.825, 9.881], [-4.418, 4.718, 9.89], [-0.014, 4.145, 9.922], [-3.814, 10.229, 11.165], [1.624, 6.812, 11.229], [-6.966, 9.376, 12.35], [-1.906, 6.651, 12.47], [0.333, 5.194, 12.336], [-0.042, 7.93, 12.372], [-0.035, 2.623, 12.517], [-2.052, 4.388, 12.412], [-4.832, 8.61, 12.466], [-4.496, 6.126, 12.492], [-5.408, 11.154, 12.616], [-6.866, 7.076, 12.598], [2.71, 4.732, 12.602], [-2.375, 8.934, 12.726], [1.458, 6.826, 14.307], [-3.985, 10.143, 14.46], [-4.424, 12.84, 14.498], [-3.423, 4.956, 14.509], [1.854, 1.775, 14.574], [-3.682, 7.499, 14.505], [-0.887, 4.894, 14.595], [-1.118, 7.49, 14.62], [1.469, 4.174, 14.449], [-6.15, 8.066, 14.725], [-1.449, 10.01, 14.698], [-0.471, 2.461, 14.926], [-2.525, 6.472, 16.591], [2.843, 3.243, 16.52], [-0.359, 8.729, 16.642], [0.683, 1.096, 16.692], [-5.372, 9.484, 16.628], [0.033, 6.303, 16.59], [-3.288, 11.463, 16.561], [-2.202, 3.82, 16.487], [0.373, 3.828, 16.7], [-2.917, 8.933, 16.52], [2.405, 5.618, 16.501], [-5.005, 6.973, 16.697], [-4.235, 8.264, 18.667], [1.137, 5.039, 18.684], [-2.089, 10.374, 18.646], [-0.994, 2.8, 18.581], [1.581, 2.527, 18.643], [-1.719, 7.817, 18.606], [3.596, 4.573, 18.631], [-3.896, 5.786, 18.715], [-1.401, 5.265, 18.557], [-4.578, 10.765, 18.652], [0.849, 7.609, 18.661], [-6.784, 8.582, 18.636], [-5.968, 9.964, 20.703], [-0.539, 6.712, 20.621], [-3.813, 12.092, 20.656], [-2.751, 4.596, 20.706], [-0.29, 4.12, 20.667], [-3.513, 9.58, 20.718], [2.041, 6.467, 20.691], [-5.569, 7.438, 20.697], [-3.028, 7.133, 20.705], [2.267, 3.896, 20.745], [-1.003, 9.197, 20.718], [0.201, 1.632, 20.605]]}, "structure_relaxed_in_r2scan": {"lattice_angstrom": [[4.319, 4.319, 0.0], [-8.638, 8.638, 0.0], [-0.129, -3.511, 38.707]], "species": ["Ni", "Ni", "Ni", "Ta", "Ni", "Ni", "Ta", "Ta", "Ni", "Ni", "Ni", "Ta", "As", "Ni", "Ta", "Ni", "Ta", "As", "Ni", "Ni", "Ni", "Ni", "As", "Ni", "As", "In", "In", "In", "In", "As", "As", "As", "As", "In", "In", "In", "In", "As", "As", "As", "As", "In", "In", "In", "In", "As", "As", "As", "As", "In", "In", "In", "In", "As", "As", "As", "As", "In", "In", "In", "In", "As", "As", "As", "As", "In", "In", "In", "In", "As", "As", "As", "As", "In", "In", "In", "In", "As", "As", "As", "As", "In", "In", "In", "In", "As", "As", "As", "As", "Ni", "Ni", "Ta", "Ni", "Ni", "Ta", "Ni", "Ni", "As", "Ni", "Ta", "Ta", "Ni", "Ni", "Ni", "Ni", "Ta", "Ni", "Ni", "Ta", "Ni", "Ni", "Ta", "Ta", "Ta", "Ta", "Ni", "Ni", "Ni", "Ni", "Ni", "Ni", "Ni", "Ni", "Ta", "Ta", "Ta", "Ta", "Ni", "Ni", "Ni", "Ni", "Ni", "Ni", "Ni", "Ni", "Ta", "Ta", "Ta", "Ta", "Ni", "Ni", "Ni", "Ni", "Ni", "Ni", "Ni", "Ni"], "cartesian_positions_angstrom": [[-3.509, 4.739, -16.119], [-1.679, 9.503, -16.064], [-6.812, 10.13, -15.994], [-1.059, 4.449, -16.053], [1.378, 4.006, -15.973], [-4.762, 12.247, -16.012], [-4.286, 9.747, -16.001], [1.039, 6.562, -15.945], [-1.509, 6.968, -15.881], [-0.723, 1.868, -15.947], [-4.044, 7.211, -15.924], [-6.541, 7.638, -15.909], [-0.531, 8.466, -14.193], [2.194, 5.359, -13.986], [2.45, 2.781, -14.002], [-2.964, 8.729, -14.126], [-2.82, 6.057, -13.982], [0.216, 0.562, -14.072], [-2.263, 3.541, -14.025], [-5.478, 8.943, -13.984], [-5.482, 6.38, -13.902], [-3.723, 11.161, -13.901], [0.142, 3.965, -13.693], [-0.271, 6.263, -13.571], [-4.189, 7.646, -12.426], [1.72, 6.478, -11.679], [-2.492, 10.794, -11.632], [-6.318, 10.611, -11.331], [-1.65, 6.554, -11.308], [2.13, 4.349, -10.015], [-2.208, 4.266, -10.009], [-2.109, 8.745, -9.898], [-6.562, 8.509, -9.828], [-0.022, 4.298, -8.455], [-4.311, 8.624, -8.41], [4.219, 4.368, -8.362], [-4.282, 4.38, -8.36], [-0.008, 2.196, -6.856], [-0.009, 6.474, -6.904], [-4.305, 6.511, -6.84], [-4.338, 10.8, -6.885], [-6.478, 6.478, -5.344], [2.16, 2.16, -5.344], [-2.16, 2.16, -5.344], [-2.16, 6.478, -5.344], [-6.478, 8.638, -3.818], [2.16, 4.319, -3.818], [-2.16, 4.319, -3.818], [-2.16, 8.638, -3.818], [-4.319, 4.319, -2.29], [-4.319, 8.638, -2.29], [4.319, 4.319, -2.29], [0.0, 4.319, -2.29], [-4.319, 6.478, -0.764], [-4.319, 10.797, -0.764], [0.0, 2.16, -0.764], [0.0, 6.478, -0.764], [-2.16, 2.16, 0.764], [-2.16, 6.478, 0.764], [-6.478, 6.478, 0.764], [2.16, 2.16, 0.764], [-2.16, 4.319, 2.29], [-2.16, 8.638, 2.29], [-6.478, 8.638, 2.29], [2.16, 4.319, 2.29], [4.319, 4.319, 3.818], [0.0, 4.319, 3.818], [0.0, 8.638, 3.818], [-4.319, 8.638, 3.818], [0.0, 2.16, 5.344], [0.0, 6.478, 5.344], [-4.319, 6.478, 5.344], [-4.319, 10.797, 5.344], [-6.532, 6.444, 6.902], [2.206, 2.151, 6.889], [2.141, 6.491, 6.867], [-2.133, 6.471, 6.837], [-2.181, 4.35, 8.393], [2.194, 4.35, 8.422], [-2.241, 8.555, 8.42], [-6.536, 8.625, 8.437], [-0.013, 0.963, 9.808], [-4.43, 7.835, 9.896], [-4.396, 4.69, 9.898], [0.007, 4.145, 9.937], [-3.812, 10.195, 11.235], [1.638, 6.828, 11.279], [-7.009, 9.378, 12.434], [-1.867, 6.664, 12.378], [0.304, 5.198, 12.349], [-0.045, 7.974, 12.418], [-0.03, 2.636, 12.52], [-2.078, 4.429, 12.401], [-4.868, 8.599, 12.507], [-4.457, 6.151, 12.485], [-5.43, 11.148, 12.621], [-6.856, 7.087, 12.596], [2.679, 4.717, 12.576], [-2.359, 8.924, 12.713], [1.462, 6.816, 14.301], [-3.977, 10.137, 14.466], [-4.378, 12.749, 14.43], [-3.383, 4.985, 14.51], [1.894, 1.801, 14.614], [-3.704, 7.514, 14.511], [-0.87, 4.835, 14.597], [-1.178, 7.442, 14.61], [1.517, 4.198, 14.483], [-6.155, 8.051, 14.742], [-1.424, 9.989, 14.666], [-0.483, 2.426, 14.914], [-2.52, 6.474, 16.605], [2.86, 3.256, 16.536], [-0.336, 8.694, 16.626], [0.684, 1.101, 16.699], [-5.342, 9.458, 16.628], [0.02, 6.259, 16.572], [-3.289, 11.473, 16.582], [-2.185, 3.844, 16.514], [0.38, 3.776, 16.68], [-2.876, 8.967, 16.526], [2.42, 5.662, 16.538], [-5.024, 6.935, 16.684], [-4.231, 8.252, 18.674], [1.143, 5.022, 18.685], [-2.09, 10.372, 18.645], [-1.0, 2.815, 18.604], [1.567, 2.514, 18.642], [-1.714, 7.841, 18.615], [3.616, 4.591, 18.673], [-3.895, 5.746, 18.712], [-1.382, 5.304, 18.576], [-4.595, 10.768, 18.647], [0.824, 7.562, 18.639], [-6.772, 8.583, 18.637], [-5.974, 9.972, 20.688], [-0.553, 6.729, 20.63], [-3.814, 12.104, 20.669], [-2.739, 4.584, 20.688], [-0.269, 4.158, 20.696], [-3.483, 9.604, 20.734], [2.021, 6.442, 20.704], [-5.61, 7.422, 20.696], [-3.054, 7.134, 20.707], [2.242, 3.876, 20.76], [-0.999, 9.204, 20.712], [0.197, 1.679, 20.625]]}}, {"contact_face": "(001)", "contact_strains_percent": [2.4, 2.4], "area_angstrom2": 93.3, "formula": "As44In35Ni72Ta27", "electron_barrier_eV": -0.32, "hole_barrier_eV": 0.57, "interface_energy_J_per_m2": 1.11, "rough_electron_barriers_at_the_semiconductors_upper_and_lower_faces_from_the_field_in_its_middle_eV": [-0.27, -0.37], "k_mesh": [4, 4, 1], "largest_force_eV_per_angstrom": 0.112, "relaxation_settled": true, "thickest_mixed_layer_angstrom": 0.0, "contact_atoms": 99, "contact_atoms_over_3.6_angstrom_from_the_semiconductors": 63, "structure_from_the_learned_potential": {"lattice_angstrom": [[4.319, 8.638, 0.0], [-8.638, 4.319, 0.0], [-5.555, -1.257, 36.6]], "species": ["Ta", "Ta", "Ta", "Ta", "Ta", "Ta", "Ta", "Ta", "Ta", "Ni", "Ni", "Ni", "Ni", "Ni", "Ni", "Ni", "Ni", "Ni", "Ni", "Ni", "Ni", "Ni", "Ni", "Ni", "Ni", "Ni", "Ni", "As", "As", "As", "As", "As", "As", "As", "In", "In", "In", "In", "In", "As", "As", "As", "As", "As", "In", "In", "In", "In", "In", "As", "As", "As", "As", "As", "In", "In", "In", "In", "In", "As", "As", "As", "As", "As", "In", "In", "In", "In", "In", "As", "As", "As", "As", "As", "In", "In", "In", "In", "In", "As", "As", "As", "As", "As", "In", "In", "In", "In", "In", "As", "As", "As", "As", "As", "In", "In", "In", "In", "In", "As", "As", "As", "As", "As", "As", "As", "Ni", "Ni", "Ni", "Ni", "Ni", "Ni", "Ni", "Ni", "Ni", "Ni", "Ni", "Ni", "Ni", "Ni", "Ni", "Ni", "Ni", "Ni", "Ta", "Ta", "Ta", "Ta", "Ta", "Ta", "Ta", "Ta", "Ta", "Ni", "Ni", "Ni", "Ni", "Ni", "Ni", "Ni", "Ni", "Ni", "Ni", "Ni", "Ni", "Ni", "Ni", "Ni", "Ni", "Ni", "Ni", "Ta", "Ta", "Ta", "Ta", "Ta", "Ta", "Ta", "Ta", "Ta", "Ni", "Ni", "Ni", "Ni", "Ni", "Ni", "Ni", "Ni", "Ni", "Ni", "Ni", "Ni", "Ni", "Ni", "Ni", "Ni", "Ni", "Ni"], "cartesian_positions_angstrom": [[-2.501, 4.749, -13.82], [-5.243, 6.282, -13.807], [1.828, 6.239, -13.765], [-2.532, 12.042, -13.78], [-0.912, 0.49, -13.764], [-3.926, 1.929, -13.773], [0.37, 3.449, -13.76], [-0.925, 7.78, -13.743], [-3.919, 9.094, -13.748], [-4.732, 4.091, -12.575], [-2.948, 6.905, -12.549], [-7.371, 5.681, -12.531], [-1.724, 2.581, -12.536], [-6.1, 8.365, -12.493], [-1.882, 9.942, -12.488], [1.36, 8.483, -12.454], [-0.559, 5.592, -12.474], [-4.654, 11.201, -12.443], [1.505, 6.082, -11.311], [-3.975, 1.974, -11.243], [-5.068, 6.333, -11.225], [-2.615, 4.623, -11.253], [-6.935, 3.501, -11.174], [-0.782, 8.094, -11.126], [-3.896, 8.759, -11.111], [-0.715, 0.567, -11.097], [0.317, 3.455, -11.045], [-4.805, 4.084, -10.308], [-2.559, 6.801, -10.31], [-7.187, 5.762, -10.254], [1.762, 8.02, -10.233], [-1.806, 2.557, -10.264], [-6.212, 8.648, -10.222], [-2.115, 10.019, -10.206], [-0.278, 4.268, -8.474], [4.17, 8.613, -8.506], [-0.178, 8.668, -8.437], [-4.138, 8.65, -8.415], [-3.341, 4.364, -8.057], [0.016, 10.781, -6.87], [-4.316, 6.533, -6.868], [-4.319, 10.82, -6.934], [-0.011, 2.116, -6.877], [-0.021, 6.461, -6.945], [2.16, 6.478, -5.344], [-2.16, 2.16, -5.344], [-2.16, 6.478, -5.344], [-2.16, 10.797, -5.344], [-6.478, 6.478, -5.344], [2.16, 8.638, -3.818], [-2.16, 4.319, -3.818], [-2.16, 8.638, -3.818], [-6.478, 4.319, -3.818], [2.16, 4.319, -3.818], [-4.319, 8.638, -2.29], [0.0, 0.0, -2.29], [0.0, 4.319, -2.29], [0.0, 8.638, -2.29], [-4.319, 4.319, -2.29], [-4.319, 10.797, -0.764], [0.0, 2.16, -0.764], [0.0, 6.478, -0.764], [-4.319, 2.16, -0.764], [-4.319, 6.478, -0.764], [-2.16, 6.478, 0.764], [-2.16, 10.797, 0.764], [-6.478, 6.478, 0.764], [2.16, 6.478, 0.764], [-2.16, 2.16, 0.764], [-2.16, 8.638, 2.29], [-6.478, 4.319, 2.29], [2.16, 4.319, 2.29], [2.16, 8.638, 2.29], [-2.16, 4.319, 2.29], [0.0, 4.319, 3.818], [0.0, 8.638, 3.818], [-4.319, 4.319, 3.818], [-4.319, 8.638, 3.818], [4.319, 8.638, 3.818], [0.0, 6.478, 5.344], [-4.319, 2.16, 5.344], [-4.319, 6.478, 5.344], [-4.319, 10.797, 5.344], [0.0, 2.16, 5.344], [-6.502, 6.514, 6.855], [2.115, 6.583, 6.896], [-2.175, 2.208, 6.886], [-2.136, 6.394, 6.846], [-2.136, 10.698, 6.809], [-1.754, 4.324, 8.405], [-6.421, 4.264, 8.282], [-1.783, 8.571, 8.383], [1.893, 8.703, 8.488], [2.007, 4.375, 8.497], [-4.166, 8.664, 9.327], [4.242, 8.518, 9.604], [-4.048, 4.37, 9.566], [-0.075, 8.606, 10.71], [1.214, 4.378, 11.103], [-1.42, 5.771, 11.552], [-4.301, 7.039, 11.571], [-3.117, 2.494, 11.579], [0.037, 1.742, 11.581], [-2.989, 10.033, 11.586], [2.732, 6.981, 11.602], [-5.932, 4.357, 11.675], [-3.619, 4.863, 12.469], [0.561, 6.683, 12.478], [-3.75, 12.208, 12.477], [-6.448, 6.539, 12.51], [-0.972, 10.806, 12.52], [-1.099, 3.571, 12.527], [-2.169, 7.922, 12.54], [-5.106, 9.187, 12.539], [2.276, 9.229, 12.581], [-0.036, 8.754, 13.816], [1.233, 4.352, 13.798], [0.03, 1.472, 13.846], [-1.5, 5.748, 13.852], [-3.104, 2.696, 13.864], [-4.309, 7.083, 13.862], [2.813, 7.057, 13.871], [-3.05, 10.048, 13.877], [-5.851, 4.345, 13.918], [0.609, 6.492, 15.107], [-2.197, 7.909, 15.114], [-0.855, 3.56, 15.112], [2.125, 9.291, 15.118], [-5.163, 9.261, 15.119], [-3.699, 12.209, 15.137], [-3.668, 4.954, 15.135], [-6.537, 6.507, 15.132], [-0.876, 10.776, 15.151], [-3.005, 2.765, 16.388], [-0.021, 1.434, 16.376], [-5.885, 4.353, 16.411], [-0.035, 8.685, 16.389], [2.795, 7.097, 16.385], [-3.045, 10.02, 16.395], [-1.541, 5.722, 16.382], [1.259, 4.334, 16.373], [-4.312, 7.128, 16.384], [-0.881, 10.8, 17.703], [2.155, 9.302, 17.688], [-3.708, 12.197, 17.692], [-2.172, 7.901, 17.688], [0.587, 6.498, 17.687], [-5.18, 9.243, 17.689], [-3.687, 4.951, 17.696], [-0.862, 3.545, 17.686], [-6.517, 6.549, 17.692], [-2.995, 10.017, 18.974], [-0.057, 8.653, 18.974], [2.771, 7.134, 18.964], [-4.352, 7.159, 18.978], [-1.549, 5.701, 18.975], [1.302, 4.312, 18.977], [-5.879, 4.32, 18.982], [-2.991, 2.821, 18.98], [-0.039, 1.418, 18.968], [-0.879, 10.826, 20.266], [2.177, 9.34, 20.248], [-3.728, 12.152, 20.243], [-2.133, 7.859, 20.26], [0.532, 6.49, 20.257], [-5.172, 9.273, 20.256], [-3.738, 4.973, 20.268], [-0.848, 3.514, 20.266], [-6.478, 6.553, 20.265], [-2.994, 9.954, 21.55], [-0.012, 8.728, 21.558], [2.706, 7.114, 21.531], [-4.285, 7.193, 21.588], [-1.589, 5.65, 21.575], [1.276, 4.332, 21.574], [-5.94, 4.357, 21.565], [-3.016, 2.816, 21.573], [0.055, 1.412, 21.548]]}, "structure_relaxed_in_r2scan": {"lattice_angstrom": [[4.319, 8.638, 0.0], [-8.638, 4.319, 0.0], [-5.556, -1.266, 36.567]], "species": ["Ta", "Ta", "Ta", "Ta", "Ta", "Ta", "Ta", "Ta", "Ta", "Ni", "Ni", "Ni", "Ni", "Ni", "Ni", "Ni", "Ni", "Ni", "Ni", "Ni", "Ni", "Ni", "Ni", "Ni", "Ni", "Ni", "Ni", "As", "As", "As", "As", "As", "As", "As", "In", "In", "In", "In", "In", "As", "As", "As", "As", "As", "In", "In", "In", "In", "In", "As", "As", "As", "As", "As", "In", "In", "In", "In", "In", "As", "As", "As", "As", "As", "In", "In", "In", "In", "In", "As", "As", "As", "As", "As", "In", "In", "In", "In", "In", "As", "As", "As", "As", "As", "In", "In", "In", "In", "In", "As", "As", "As", "As", "As", "In", "In", "In", "In", "In", "As", "As", "As", "As", "As", "As", "As", "Ni", "Ni", "Ni", "Ni", "Ni", "Ni", "Ni", "Ni", "Ni", "Ni", "Ni", "Ni", "Ni", "Ni", "Ni", "Ni", "Ni", "Ni", "Ta", "Ta", "Ta", "Ta", "Ta", "Ta", "Ta", "Ta", "Ta", "Ni", "Ni", "Ni", "Ni", "Ni", "Ni", "Ni", "Ni", "Ni", "Ni", "Ni", "Ni", "Ni", "Ni", "Ni", "Ni", "Ni", "Ni", "Ta", "Ta", "Ta", "Ta", "Ta", "Ta", "Ta", "Ta", "Ta", "Ni", "Ni", "Ni", "Ni", "Ni", "Ni", "Ni", "Ni", "Ni", "Ni", "Ni", "Ni", "Ni", "Ni", "Ni", "Ni", "Ni", "Ni"], "cartesian_positions_angstrom": [[-2.502, 4.774, -13.8], [-5.266, 6.289, -13.776], [1.828, 6.251, -13.753], [-2.542, 12.045, -13.756], [-0.925, 0.499, -13.74], [-3.916, 1.926, -13.743], [0.375, 3.463, -13.74], [-0.94, 7.763, -13.725], [-3.911, 9.109, -13.727], [-4.708, 4.089, -12.565], [-2.973, 6.919, -12.53], [-7.408, 5.672, -12.518], [-1.716, 2.635, -12.52], [-6.089, 8.415, -12.472], [-1.872, 9.938, -12.475], [1.336, 8.46, -12.448], [-0.563, 5.575, -12.494], [-4.665, 11.19, -12.458], [1.421, 6.101, -11.301], [-3.958, 1.963, -11.224], [-5.072, 6.337, -11.235], [-2.624, 4.648, -11.22], [-6.983, 3.496, -11.192], [-0.767, 8.093, -11.123], [-3.905, 8.762, -11.105], [-0.713, 0.536, -11.125], [0.315, 3.496, -11.046], [-4.856, 4.093, -10.31], [-2.529, 6.835, -10.286], [-7.181, 5.76, -10.248], [1.792, 8.008, -10.217], [-1.782, 2.535, -10.253], [-6.224, 8.738, -10.202], [-2.121, 10.023, -10.185], [-0.297, 4.265, -8.48], [4.155, 8.62, -8.513], [-0.193, 8.646, -8.465], [-4.141, 8.627, -8.422], [-3.323, 4.357, -8.096], [0.016, 10.782, -6.884], [-4.318, 6.509, -6.864], [-4.32, 10.816, -6.93], [-0.006, 2.115, -6.864], [-0.008, 6.457, -6.931], [2.16, 6.478, -5.344], [-2.16, 2.16, -5.344], [-2.16, 6.478, -5.344], [-2.16, 10.797, -5.344], [-6.478, 6.478, -5.344], [2.16, 8.638, -3.818], [-2.16, 4.319, -3.818], [-2.16, 8.638, -3.818], [-6.478, 4.319, -3.818], [2.16, 4.319, -3.818], [-4.319, 8.638, -2.29], [0.0, 0.0, -2.29], [0.0, 4.319, -2.29], [0.0, 8.638, -2.29], [-4.319, 4.319, -2.29], [-4.319, 10.797, -0.764], [0.0, 2.16, -0.764], [0.0, 6.478, -0.764], [-4.319, 2.16, -0.764], [-4.319, 6.478, -0.764], [-2.16, 6.478, 0.764], [-2.16, 10.797, 0.764], [-6.478, 6.478, 0.764], [2.16, 6.478, 0.764], [-2.16, 2.16, 0.764], [-2.16, 8.638, 2.29], [-6.478, 4.319, 2.29], [2.16, 4.319, 2.29], [2.16, 8.638, 2.29], [-2.16, 4.319, 2.29], [0.0, 4.319, 3.818], [0.0, 8.638, 3.818], [-4.319, 4.319, 3.818], [-4.319, 8.638, 3.818], [4.319, 8.638, 3.818], [0.0, 6.478, 5.344], [-4.319, 2.16, 5.344], [-4.319, 6.478, 5.344], [-4.319, 10.797, 5.344], [0.0, 2.16, 5.344], [-6.499, 6.513, 6.873], [2.121, 6.568, 6.916], [-2.172, 2.222, 6.903], [-2.138, 6.39, 6.864], [-2.132, 10.721, 6.836], [-1.707, 4.328, 8.406], [-6.367, 4.287, 8.304], [-1.795, 8.582, 8.393], [1.949, 8.699, 8.486], [2.027, 4.364, 8.512], [-4.164, 8.677, 9.413], [4.297, 8.497, 9.668], [-3.986, 4.476, 9.64], [-0.031, 8.623, 10.692], [1.162, 4.394, 11.125], [-1.42, 5.799, 11.538], [-4.304, 6.984, 11.568], [-3.122, 2.498, 11.58], [0.032, 1.763, 11.579], [-2.991, 10.092, 11.59], [2.653, 6.936, 11.596], [-5.98, 4.296, 11.677], [-3.629, 4.828, 12.497], [0.506, 6.721, 12.487], [-3.852, 12.235, 12.492], [-6.449, 6.545, 12.528], [-0.934, 10.7, 12.544], [-1.104, 3.606, 12.54], [-2.135, 7.951, 12.537], [-5.13, 9.169, 12.524], [2.289, 9.225, 12.58], [-0.015, 8.72, 13.878], [1.236, 4.349, 13.815], [0.023, 1.488, 13.854], [-1.517, 5.757, 13.855], [-3.086, 2.699, 13.872], [-4.31, 7.086, 13.861], [2.751, 7.054, 13.874], [-3.051, 10.065, 13.877], [-5.886, 4.295, 13.912], [0.589, 6.477, 15.125], [-2.202, 7.916, 15.11], [-0.851, 3.571, 15.12], [2.109, 9.288, 15.127], [-5.171, 9.266, 15.112], [-3.724, 12.203, 15.134], [-3.687, 4.948, 15.129], [-6.538, 6.496, 15.13], [-0.864, 10.759, 15.16], [-2.994, 2.784, 16.393], [-0.024, 1.432, 16.38], [-5.901, 4.341, 16.404], [-0.041, 8.659, 16.415], [2.778, 7.1, 16.39], [-3.042, 10.021, 16.392], [-1.567, 5.722, 16.386], [1.271, 4.32, 16.384], [-4.318, 7.134, 16.381], [-0.875, 10.799, 17.698], [2.151, 9.305, 17.687], [-3.719, 12.193, 17.68], [-2.19, 7.9, 17.683], [0.58, 6.477, 17.689], [-5.171, 9.254, 17.68], [-3.706, 4.953, 17.684], [-0.857, 3.548, 17.684], [-6.524, 6.527, 17.685], [-2.994, 10.022, 18.971], [-0.07, 8.643, 18.975], [2.767, 7.136, 18.966], [-4.37, 7.158, 18.975], [-1.554, 5.708, 18.973], [1.312, 4.306, 18.978], [-5.882, 4.313, 18.976], [-2.989, 2.823, 18.978], [-0.052, 1.415, 18.967], [-0.871, 10.816, 20.26], [2.15, 9.324, 20.249], [-3.728, 12.158, 20.236], [-2.171, 7.869, 20.254], [0.548, 6.484, 20.25], [-5.16, 9.279, 20.254], [-3.73, 4.971, 20.252], [-0.84, 3.523, 20.258], [-6.504, 6.539, 20.258], [-2.986, 9.968, 21.541], [-0.04, 8.72, 21.544], [2.714, 7.104, 21.522], [-4.324, 7.172, 21.57], [-1.582, 5.662, 21.547], [1.295, 4.325, 21.564], [-5.914, 4.348, 21.532], [-3.005, 2.818, 21.556], [0.015, 1.413, 21.534]]}}], "notes_on_the_results": {"notes": ["in cells 1, 2, 3 and 4 the two interfaces together are rich in the semiconductor's anions, as the search could choose among a face's endings and add atoms; a real contact with fewer to draw on could have another barrier", "at electron barriers under 0.11 eV the Fermi level is inside r²SCAN's own conduction band, whose electrons may hold the barrier up", "the search could add or remove atoms at the chemical potentials given, as if from a reservoir, and the interface energy includes what that gained; had the two crystals been their only source, with pure elements left over, the same cells would give 1.52 J/m², or less if those elements reacted in turn"]}, "run_times": ["structure search with the learned potential PET-MAD, 5 runs (70 to 196 atoms): 319 to 1,045 s each on 16 vCPUs (AMD EPYC, Intel Xeon).", "r²SCAN relaxation in our DFT code, 4 runs (70 to 178 atoms): 73 to 596 s each on 16 vCPUs (AMD EPYC, Intel Xeon).", "r²SCAN single point in our DFT code (70 atoms): 187 s on 16 vCPUs (AMD EPYC).", "r²SCAN single point in our DFT code, 2 runs (76 to 147 atoms): 83 to 281 s each on 16 vCPUs (AMD EPYC).", "r²SCAN single point in our DFT code (178 atoms): 444 s on 60 vCPUs (AMD EPYC)."]}